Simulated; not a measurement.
{"formula": "Ni2GeTe", "space_group": "Pmmn", "property": "optical response and colour of a metal", "method": {"name": "r²SCAN", "program": "dft", "known_error": "In our tests on 21 metals, its reflectance near 633 nm missed the measured one by 4 percentage points in the median, but by 19 to 28 in copper, TiN and AuAl₂, and in an earlier test by 38 in VN."}, "notes": ["The spectrum is that of independent particles, without local fields or spin–orbit coupling. The free electrons' damping isn't calculated, but taken as 0.1 eV. The transitions between bands are smeared by 0.1 eV, and their lifetimes, which would smooth peaks and dips, are left out.", "A reflectance is a flat surface's at normal incidence, and the colour is that of its mirror reflection in daylight. They and ε are means over polarisations. The film is free-standing and has that mean ε, and the sunlight is AM1.5G. The sphere is far smaller than the wavelength, and a value for a range is a mean over photon energy. The dip is the lowest clear local minimum from 390 to 750 nm, and its place is only rough.", "The lowest plasmon is taken as the first energy at which ε₁ rises through zero with an ε₂ under 2, or under 5 if that zero is sharp. The strongest peak of energy loss can lie far higher. Over 8 eV ε₁ often grazes zero, so the plasmon can be many eV wide, and another zero could have counted. Its energy hasn't been tested against measurement."], "values": {"unscreened_plasma_energy_of_free_electrons_eV": 4.98, "least_unscreened_plasma_energy_over_polarisations_eV": 4.73, "polarisation_of_plasmon_and_onset": "along a", "lowest_plasmon_eV": 18.45, "interband_onset_eV": null, "reflectance_percent": {"450 nm": 37, "550 nm": 56, "633 nm": 63, "650 nm": 64}, "permittivity_at_633_nm": {"ε1": -8.7, "ε2": 15}, "dip_in_reflectance": {"wavelength_nm": 450, "reflectance_percent": 37}, "interband_ε2": {"0.5 eV": 110, "0.75 eV": 67, "1 eV": 42, "1.25 eV": 32, "1.5 eV": 23, "2 eV": 14, "3 eV": 12, "5 eV": 8.5}, "plasmonic_quality_−ε1/ε2_at_633_nm": 0.57, "colour_CIELAB": {"L*": 80, "a*": 0, "b*": 18, "C*": 18}, "sunlight_absorbed_by_an_opaque_piece_percent": 36, "daylight_through_a_10_nm_film_percent": 33, "width_of_hyperbolic_range_eV": 0.0, "absorption_of_a_small_sphere_in_water_um2_per_um3": {"400 to 700 nm": 20, "700 to 1350 nm": 4.4}, "mean_interband_ε2_from_800_to_2500_nm": 52}, "structure": {"origin_choice": 2, "cell": {"a": 3.845, "b": 5.068, "c": 6.527}, "sites": [["Ni", "4e", 0.25, 0.507, 0.2302], ["Ge", "2a", 0.25, 0.25, 0.9195], ["Te", "2b", 0.25, 0.75, 0.5995]], "relaxed_in": "r²SCAN", "starting_structure": "a calculated one from the Open Quantum Materials Database"}, "ground_state": {"method": "r²SCAN", "program": "dft", "energy_above_hull_meV_per_atom": 85, "magnetic_order": "none"}, "notes_on_the_results": {"notes": ["The free electrons' plasma energy is 4.98 eV (5.3 along a, 4.7 along b and 4.9 along c). The plasmon is given for light polarised along a, where the crystal conducts best. That polarisation's ε₁ first rises through zero at 2.70 eV, but with an ε₂ of 11 that is too damped to count as a plasmon. The lowest zero that is sharp, or has little loss, is the plasmon at 18.45 eV.", "Up to 8 eV, the mean ε₂ of the transitions between bands has local peaks of 111 at 0.5 eV and 15 at 3.8 eV. For light polarised along a, the ε₂ of the transitions between bands is already over 1 at 0.3 eV, the lowest energy that is looked at, so no onset is given. A clear window, in which it stays under 1 just above the plasmon, is looked for only where the plasmon lies under 5 eV.", "At 633 nm, depending on the polarisation, it reflects 59% along a, 60% along b and 69% along c, a contrast of 10 points.", "Between 0.5 and 5 eV, a small sphere of it in water absorbs with its most prominent peak at 2.56 eV, where its cross-section for each volume is 28 μm² per μm³ and ε is −0.18 + 6.7i for the polarisation that absorbs most. By 5 eV that cross-section has risen further, to 64. The sphere's plasmon needs ε₁ near −3.5 and a small ε₂.", "From 3.27 eV to 3.97 eV, ε₁ is negative for one polarisation and positive for another, and that is the widest of several such stretches. But to count as hyperbolic it has to be larger in size than ε₂ in both, and no such range is 0.05 eV wide. Within that stretch it comes nearest at 3.79 eV, where ε is −1.1 + 13i along a, 2.6 + 17i along b and −2.3 + 15i along c.", "The remaining notes are on the crystal's structure and ground state.", "The crystal's relaxation began in space group P2_1/m with 8 atoms in the primitive cell, and ended within 0.03 Å of the higher symmetry of space group Pmmn."]}, "run_times": {"this_property": ["r²SCAN single point with independent-particle optics (8 atoms, 480 k-points, 240-point k-mesh for the optics, 127 bands, k·p interpolation between the k-points): 2.1 min on 4 vCPUs (Intel Xeon)."]}}